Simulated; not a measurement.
{"formula": "Zn2AuInS4", "space_group": "I-42m", "property": "effective masses", "method": {"name": "r²SCAN without spin–orbit coupling or phonons, as the bare bands' conductivity masses, averaged over each edge's carriers at 300 K", "program": "The DFT code and BoltzTraP2 26.3.1", "known_error": "In our tests against HSE06 with spin–orbit coupling, r²SCAN's mean masses were 8% off for the electrons of 12 semiconductors and 13% off for the holes of nine, which were mostly too light."}, "notes": ["A carrier's mass is the harmonic mean over directions.", "The distance to the next band is the least at one k-point, among the states within 0.1 eV of the edge.", "Spin–orbit coupling on its heavy atoms can change the masses markedly.", "Spin–orbit coupling splits a degenerate valence top, and can make the holes' density-of-states mass lighter."], "structure": {"cell": {"a": 5.559, "c": 11.249}, "sites": [["Zn", "4d", 0, 0.5, 0.25], ["Au", "2a", 0, 0, 0], ["In", "2b", 0, 0, 0.5], ["S", "8i", 0.2479, 0.2479, 0.3644]], "relaxed_in": "r²SCAN", "starting_structure": "a calculated one from the Alexandria database"}, "values": {"electron_mass_mₑ": 0.15, "electron_masses_by_direction_mₑ": {"in the ab plane": 0.14, "along c": 0.16}, "electron_density_of_states_mass_mₑ": 0.14, "effective_density_of_conduction_states_at_300_K_per_cm3": 1.3e+18, "conduction_bottom_at": "Γ", "distance_to_the_next_conduction_band_eV": 2.38, "hole_mass_mₑ": 0.82, "hole_masses_by_direction_mₑ": {"in the ab plane": 0.74, "along c": 1.1}, "hole_density_of_states_mass_mₑ": 2.0, "effective_density_of_valence_states_at_300_K_per_cm3": 7.1e+19, "valence_top_at": "Γ", "distance_to_the_next_valence_band_eV": 0.0}, "ground_state": {"method": "r²SCAN", "program": "dft", "energy_above_hull_meV_per_atom": 85, "magnetic_order": "none"}, "notes_on_the_results": {"notes": ["Two bands meet at the valence top, to within 5 meV.", "The remaining notes are on the crystal's structure and ground state.", "At its size, the gap in r²SCAN is typically 20 to 40% too narrow, by our tests, and can be under half the real one."]}, "run_times": {"this_property": ["r²SCAN single point with band energies, 2 runs (8 atoms, 147 k-points): 12 s (bands at 38 k-points) and 25 s (bands at 155 k-points) on 4 vCPUs (AMD EPYC).", "r²SCAN single point with band energies, 4 runs (8 atoms, 147 k-points): from 9 s (bands at 249 k-points) to 16 s (bands at 320 k-points) on 16 vCPUs (AMD EPYC), summing to 47 s.", "BoltzTraP2, band interpolation and Boltzmann transport (8 atoms, 4 bands, 667 irreducible k-points): 19 s on 4 vCPUs (AMD EPYC).", "Together these used 16 vCPU-minutes."]}}